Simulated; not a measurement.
{"material": "amorphous SiO₂/largely crystalline HfO₂ with an oxide layer of 50% Mg and 50% Rb", "family": "dipole layers between amorphous silica and largely crystalline hafnia", "design": {"dopant": "Rb", "codopant": "Mg", "share": 50}, "added_cations_1e14_per_cm2": {"Mg": 3.63, "Rb": 3.63}, "method": "Learned potentials made this structure. NEP89 quenched the two films, and PET-MAD relaxed them, and then, with every mass set to 25 u, melted the middle of the stack at 5000 K, held it at 3200 K for 4.5 ps, cooled it to 1400 K in 9 ps and then to 100 K, and relaxed it. r²SCAN at 500 eV (PAW, Γ point, dipole correction) then relaxed it for up to 12 steps, towards 0.12 eV/Å. Atoms tagged 0 stayed where the potentials put them, and those tagged 2 moved as one body. The undoped stacks' and crystalline oxides' values were calculated beforehand in the DFT code, with the same PAW files. A threshold shift is the vacuum step of a blank, which is the same stack with a layer of HfO₂, less this stack's.", "check_against_measurements": "This method missed its check: for six elements, differences between mean shifts were 0.32 V off, where 0.25 was allowed and predicting no change gives 0.44. That supports a large change's direction, and not its size. The other quantities are unchecked. No measured shift was compared for Rb.", "limits": "There is no silicon channel, gate metal or fixed charge, and the layer was put at the interface by hand. The potentials have no explicit long-range electrostatics. PET-MAD's energies favour large dipoles more than r²SCAN's do, so it probably exaggerates differences between layers. The slab's free faces can set its gap. The melt's height is fixed by an assumed volume for each oxide, which the added thickness mostly repeats.", "note": "This is one small glass. Its step scatters from glass to glass by 0.6 to 1.2 V, depending on the layer, so only the mean of many is a prediction. A state's shares are as the DFT code divides it among the atoms, and another division would give other shares.", "zero_of_the_shifts": "The blank only adds HfO₂ to HfO₂, which should shift nothing, yet its vacuum step lies 0.26 ± 0.05 V from that of the stack with no layer, for an unknown cause. So the zero of these shifts is unsure by about that much, and those from the blank were mostly more negative than the measured ones.", "threshold_shift_of_all_cells_V": {"mean": -1.329, "standard_error": 0.092, "cells": 126, "mean_from_the_stack_with_no_layer": -1.071}, "r2SCAN": {"vacuum_step_hafnia_less_silica_eV": -0.108, "slab_gap_eV": 4.124, "highest_filled_state_shares": {"O": 0.94, "Si": 0.05, "Hf": 0.0, "Mg": 0.0, "Rb": 0.01}, "lowest_empty_state_shares": {"O": 0.63, "Si": 0.18, "Hf": 0.04, "Mg": 0.09, "Rb": 0.06}, "threshold_shift_V": -1.463, "largest_force_left_eV_per_angstrom": 0.384, "dopants": {"Mg": {"effective_coordination_number": 3.61, "oxygen_bond_angstrom": 1.976, "share_of_its_oxygens_on_Si": 0.85, "share_of_its_oxygens_on_Hf": 0.31}, "Rb": {"effective_coordination_number": 6.34, "oxygen_bond_angstrom": 2.961, "share_of_its_oxygens_on_Si": 0.79, "share_of_its_oxygens_on_Hf": 0.33}}, "Si_O_Si_bridges": 41, "oxygens_on_one_Si": 14, "O_O_bonds": 0}, "structure_from_the_learned_potentials": {"cell_angstrom": [10.5, 10.5, 29.0], "elements": "O Si Si O O Si Si O O Si O O O O O O Si Si O O O O O Si O O O O O Si O O Si Si Si O O O O O Si O Si O O Si O Si O O O O O O Si Si Si O Si O Si O O O O O Si Si Si O O O O O O O Hf O O Hf Hf O Hf O Hf O O Hf O O O Hf O O Hf O Hf O O Hf O O O O Hf O O O Hf Hf O O O Hf O Hf O Hf O O O Hf O Hf O Hf O O O Hf O O Hf O O Hf O Hf O O O Hf O O O Mg O Mg Rb O Rb Rb Mg Rb O O O Mg", "tags": "01110110100100100000110011110000010110001101001101000110001101001101100012212112121121211212222111121122221221122221211121122112121112212211212211111111111111", "positions_angstrom": [[3.617, 1.126, 7.584], [0.11, 2.232, 11.745], [8.552, 0.291, 12.17], [8.17, 0.743, 10.603], [2.63, 7.328, 5.758], [6.693, 4.649, 11.185], [2.936, 1.27, 11.696], [6.095, 4.151, 5.994], [7.974, 7.673, 13.463], [1.507, 3.139, 6.38], [9.418, 0.23, 6.211], [2.056, 8.18, 10.267], [2.141, 4.634, 6.141], [0.182, 6.115, 6.203], [6.124, 3.264, 10.438], [10.441, 2.784, 6.048], [6.279, 2.517, 6.185], [1.749, 6.162, 6.534], [7.219, 9.412, 7.063], [8.988, 1.961, 8.134], [2.774, 10.154, 11.814], [9.577, 1.411, 12.768], [2.459, 2.173, 5.484], [8.832, 9.543, 7.164], [7.042, 4.441, 12.714], [4.522, 8.276, 11.274], [7.936, 7.668, 10.652], [2.791, 9.317, 15.989], [9.32, 8.074, 6.768], [2.61, 7.685, 8.853], [4.846, 8.746, 6.524], [6.202, 2.205, 7.784], [6.778, 5.261, 6.985], [8.727, 7.917, 12.107], [9.443, 6.507, 7.139], [0.027, 1.485, 10.253], [7.303, 0.13, 13.14], [1.699, 2.822, 7.975], [9.465, 6.393, 8.771], [7.808, 2.2, 5.733], [4.01, 8.288, 16.053], [5.738, 5.954, 10.81], [3.26, 8.761, 6.301], [9.756, 6.608, 11.689], [5.09, 1.649, 5.468], [9.194, 1.832, 6.509], [2.924, 1.591, 10.047], [2.884, 8.545, 11.688], [9.324, 9.931, 8.662], [8.143, 4.968, 10.477], [3.969, 6.852, 9.167], [2.619, 8.9, 7.778], [6.53, 4.688, 8.485], [1.603, 1.984, 12.287], [8.71, 4.448, 15.945], [3.077, 2.262, 8.611], [6.088, 8.315, 7.43], [6.265, 6.781, 6.94], [8.869, 6.37, 10.258], [10.281, 3.766, 11.77], [3.602, 1.123, 5.953], [4.229, 1.83, 12.35], [8.343, 5.433, 6.64], [1.749, 6.509, 8.141], [9.409, 9.386, 12.042], [3.757, 6.643, 16.252], [5.746, 3.326, 8.862], [9.28, 0.918, 9.393], [5.182, 7.328, 10.141], [5.972, 8.356, 9.063], [3.092, 10.142, 5.45], [4.138, 3.494, 8.711], [1.516, 4.34, 17.85], [0.316, 7.891, 21.526], [0.364, 9.642, 23.481], [9.261, 7.805, 17.818], [1.73, 9.641, 22.006], [3.967, 0.999, 17.857], [7.615, 5.673, 16.117], [6.979, 2.634, 22.024], [0.162, 7.882, 19.357], [5.568, 0.889, 21.536], [8.012, 6.149, 18.254], [9.244, 0.932, 17.65], [9.571, 4.385, 23.116], [1.686, 7.816, 17.974], [8.423, 9.638, 23.546], [0.148, 4.404, 19.377], [4.23, 6.256, 19.354], [8.09, 4.384, 21.738], [4.187, 2.638, 19.79], [6.979, 6.135, 22.024], [3.166, 9.639, 23.54], [8.425, 6.138, 23.546], [1.73, 2.64, 22.003], [6.743, 9.575, 19.764], [8.036, 9.577, 17.936], [5.355, 8.325, 15.144], [9.63, 4.69, 14.693], [6.982, 9.636, 22.02], [1.438, 9.669, 19.804], [1.471, 0.981, 17.896], [5.609, 2.634, 23.497], [5.563, 4.384, 21.538], [1.729, 6.141, 22.006], [2.845, 7.891, 21.722], [9.493, 6.075, 19.65], [8.094, 7.886, 21.733], [9.569, 7.887, 23.116], [5.325, 4.39, 19.444], [6.714, 6.202, 19.897], [5.565, 7.88, 21.537], [8.424, 2.634, 23.55], [9.571, 0.888, 23.115], [5.61, 6.132, 23.497], [2.799, 2.629, 18.333], [0.314, 4.389, 21.524], [7.909, 2.571, 18.214], [9.468, 9.654, 19.462], [4.136, 9.683, 19.74], [0.366, 2.64, 23.482], [2.759, 5.984, 18.025], [6.807, 4.345, 18.13], [4.312, 4.388, 23.118], [5.608, 9.636, 23.487], [2.746, 9.789, 18.119], [1.511, 6.052, 19.826], [2.847, 0.888, 21.72], [6.716, 7.702, 17.77], [4.312, 7.887, 23.118], [8.035, 9.798, 15.921], [4.413, 8.59, 17.643], [0.062, 0.878, 19.342], [2.843, 4.393, 21.722], [0.365, 6.138, 23.482], [5.329, 0.866, 19.427], [0.318, 0.894, 21.524], [4.314, 0.887, 23.117], [9.448, 2.69, 19.524], [1.463, 2.674, 19.88], [8.096, 0.887, 21.73], [5.39, 8.004, 19.4], [3.167, 2.639, 23.533], [3.166, 6.141, 23.537], [4.008, 4.234, 17.826], [8.764, 1.056, 15.683], [8.1, 2.89, 16.029], [5.998, 6.679, 16.023], [0.606, 7.667, 14.907], [2.403, 7.635, 12.856], [2.288, 5.077, 11.669], [5.576, 0.266, 10.522], [9.034, 4.752, 12.844], [5.678, 2.507, 14.314], [6.695, 2.584, 19.907], [9.328, 4.517, 17.534], [6.742, 0.906, 17.948], [7.018, 9.121, 14.381]]}, "structure_after_r2SCAN": {"cell_angstrom": [10.5, 10.5, 29.0], "elements": "O Si Si O O Si Si O O Si O O O O O O Si Si O O O O O Si O O O O O Si O O Si Si Si O O O O O Si O Si O O Si O Si O O O O O O Si Si Si O Si O Si O O O O O Si Si Si O O O O O O O Hf O O Hf Hf O Hf O Hf O O Hf O O O Hf O O Hf O Hf O O Hf O O O O Hf O O O Hf Hf O O O Hf O Hf O Hf O O O Hf O Hf O Hf O O O Hf O O Hf O O Hf O Hf O O O Hf O O O Mg O Mg Rb O Rb Rb Mg Rb O O O Mg", "tags": "01110110100100100000110011110000010110001101001101000110001101001101100012212112121121211212222111121122221221122221211121122112121112212211212211111111111111", "positions_angstrom": [[3.617, 1.126, 7.584], [0.136, 2.12, 11.664], [8.419, 0.35, 12.031], [8.122, 0.847, 10.49], [2.63, 7.328, 5.758], [6.687, 4.657, 11.18], [2.967, 1.334, 11.726], [6.095, 4.151, 5.994], [7.761, 7.694, 13.317], [1.507, 3.139, 6.38], [9.418, 0.23, 6.211], [2.126, 8.289, 10.256], [2.141, 4.634, 6.141], [0.182, 6.115, 6.203], [6.148, 3.269, 10.438], [10.441, 2.784, 6.048], [6.279, 2.517, 6.185], [1.749, 6.162, 6.534], [7.219, 9.412, 7.063], [8.988, 1.961, 8.134], [3.001, 10.209, 11.836], [9.496, 1.388, 12.724], [2.459, 2.173, 5.484], [8.832, 9.543, 7.164], [7.091, 4.527, 12.712], [4.603, 8.294, 11.262], [7.899, 7.667, 10.558], [3.072, 9.227, 15.378], [9.32, 8.074, 6.768], [2.61, 7.685, 8.853], [4.846, 8.746, 6.524], [6.202, 2.205, 7.784], [6.778, 5.261, 6.985], [8.628, 7.94, 12.022], [9.443, 6.507, 7.139], [0.077, 1.264, 10.245], [7.057, 0.249, 12.821], [1.699, 2.822, 7.975], [9.465, 6.393, 8.771], [7.808, 2.2, 5.733], [3.991, 7.887, 15.328], [5.759, 5.955, 10.792], [3.26, 8.761, 6.301], [9.702, 6.659, 11.676], [5.09, 1.649, 5.468], [9.194, 1.832, 6.509], [2.91, 1.61, 10.06], [2.984, 8.593, 11.67], [9.324, 9.931, 8.662], [8.164, 4.961, 10.487], [3.969, 6.852, 9.167], [2.619, 8.9, 7.778], [6.53, 4.688, 8.485], [1.543, 1.807, 12.356], [9.172, 4.303, 15.376], [3.077, 2.262, 8.611], [6.088, 8.315, 7.43], [6.265, 6.781, 6.94], [8.858, 6.374, 10.228], [10.339, 3.637, 11.45], [3.602, 1.123, 5.953], [4.152, 2.092, 12.379], [8.343, 5.433, 6.64], [1.749, 6.509, 8.141], [9.255, 9.425, 11.998], [3.327, 6.39, 15.337], [5.746, 3.326, 8.862], [9.292, 0.908, 9.351], [5.184, 7.318, 10.125], [5.972, 8.356, 9.063], [3.092, 10.142, 5.45], [4.138, 3.494, 8.711], [1.848, 4.24, 17.19], [0.641, 7.782, 20.824], [0.689, 9.534, 22.779], [9.516, 7.75, 17.154], [2.055, 9.532, 21.304], [4.298, 0.882, 17.125], [8.152, 5.585, 15.45], [7.304, 2.525, 21.323], [0.418, 7.79, 18.701], [5.893, 0.78, 20.834], [8.303, 6.078, 17.561], [9.581, 0.844, 16.984], [9.896, 4.276, 22.415], [1.823, 7.715, 17.3], [8.748, 9.53, 22.845], [0.484, 4.31, 18.706], [4.532, 6.058, 18.787], [8.415, 4.275, 21.036], [4.509, 2.522, 19.068], [7.304, 6.026, 21.322], [3.491, 9.53, 22.839], [8.75, 6.029, 22.844], [2.055, 2.531, 21.302], [7.05, 9.468, 19.055], [8.345, 9.518, 17.321], [5.406, 8.031, 14.551], [10.164, 4.541, 14.174], [7.307, 9.527, 21.318], [1.778, 9.579, 19.115], [1.801, 0.866, 17.193], [5.934, 2.525, 22.795], [5.888, 4.275, 20.836], [2.054, 6.032, 21.304], [3.17, 7.782, 21.02], [9.785, 5.979, 18.951], [8.418, 7.777, 21.031], [9.894, 7.778, 22.414], [5.635, 4.272, 18.731], [7.031, 6.116, 19.176], [5.89, 7.771, 20.836], [8.749, 2.525, 22.848], [9.896, 0.779, 22.413], [5.935, 6.024, 22.795], [3.118, 2.532, 17.624], [0.638, 4.281, 20.823], [8.266, 2.485, 17.578], [9.78, 9.589, 18.817], [4.512, 9.522, 18.873], [0.691, 2.531, 22.78], [3.063, 5.95, 17.374], [7.143, 4.243, 17.422], [4.637, 4.279, 22.417], [5.933, 9.528, 22.786], [3.049, 9.658, 17.408], [1.81, 5.965, 19.147], [3.172, 0.78, 21.018], [6.997, 7.654, 17.023], [4.637, 7.778, 22.417], [8.292, 9.767, 15.287], [4.366, 7.877, 17.007], [0.412, 0.789, 18.662], [3.168, 4.284, 21.021], [0.69, 6.029, 22.781], [5.659, 0.759, 18.709], [0.643, 0.785, 20.823], [4.638, 0.778, 22.415], [9.783, 2.577, 18.894], [1.799, 2.554, 19.179], [8.421, 0.778, 21.028], [5.69, 7.805, 18.657], [3.492, 2.531, 22.831], [3.492, 6.032, 22.836], [4.342, 4.144, 17.097], [9.125, 1.0, 15.002], [8.468, 2.811, 15.384], [6.844, 6.748, 14.783], [0.566, 7.856, 14.683], [2.518, 7.69, 12.845], [2.355, 4.858, 12.96], [5.507, 0.309, 10.375], [9.162, 4.669, 12.518], [5.695, 2.584, 14.459], [7.018, 2.474, 19.211], [9.688, 4.358, 16.955], [7.052, 0.841, 17.237], [6.822, 9.351, 14.111]]}, "run_times": ["melt and quench of 2 cells with the learned potential PET-MAD, 64 runs (158 atoms): 4,064 to 5,571 s each on 4 vCPUs (AMD EPYC).", "r²SCAN relaxation, 126 runs (158 atoms): 115 to 1,168 s each on 16 vCPUs (AMD EPYC, Intel Xeon).", "HSE06 single point, 4 runs (158 atoms): 514 to 966 s each on 16 vCPUs (AMD EPYC, Intel Xeon)."]}